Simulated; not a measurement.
{"material": "amorphous Al₆₃La₃₇ oxide", "family": "amorphous high-κ oxides", "design": {"base": "Al", "second": "La", "second_percent": 37, "third": null, "third_percent": 0, "fourth": null, "fourth_percent": 0, "nitrogen": 0}, "nominal_atomic_percent": {"Al": 25.2, "La": 14.8, "O": 60.0}, "method": "One cell of this glass, which learned potentials quenched from the melt and DFT then relaxed. One cell's values scatter about the glass's. Springs kept the hot anions from pairing. So fast a quench leaves more disorder than a real glass has, and the composition may really crystallise or unmix. VASP then calculated the cells in r²SCAN+rVV10 at one k-point, without spin. A cell counts as relaxed if no force is over 0.15 eV/Å. A learned potential proposes how the ions follow a strain or a field, and directions in which it slides are pinned. That can leave one cell's modulus a fifth too high. The moduli are Voigt's averages, an upper bound. Neighbours are counted within 1.32 times the cation's usual distance to its three nearest anions, and their means are over the cations. The mean bond length averages each kind of bond's median. The formation energy is from the elements' crystals and molecules, whose runs had their own cutoff and k-meshes, with no correction. The electrons' responses are plain r²SCAN's. The spectrum is of independent electrons on a finer mesh, with the empty bands raised by HSE06's shift. Tauc's line is fitted where α is 30,000 to 200,000 per cm, and no gap is given where it ends well below the cells' lowest transitions. The index is at 633 nm, from ε∞ in a finite field, with that spectrum's dispersion.", "check_against_measurements": {"summary": "Against measurements on dense films and bulk glasses of oxides and oxynitrides, this method's mean error, and its root-mean-square error in a change, were: density 1% low and 5% (45 cases); Young's modulus 18% low and 21% (29 cases); index 1% high and 3% (34 cases); dielectric constant κ 3% low and 37% (76 cases); Tauc gap 13% low and 23% (31 cases, and 1 with no value). Over amorphous materials of all sorts, they were 1% high and 2% for 50 bond lengths, and 1% high and 13% for 53 coordination numbers. No formation energy or thermal conductivity was compared.", "properties": {"density": {"bar": "met", "least_change_taken_as_resolved": "12%"}, "Young's modulus": {"bar": "missed, with an error in a change of 21% (23% among films), against a bar of 11% and 64% for predicting no change", "least_change_taken_as_resolved": "26%"}, "refractive index": {"bar": "missed, with an error in a change of 4.1% among films, against a bar of 3.5% and 19% for predicting no change", "least_change_taken_as_resolved": "7%"}, "dielectric constant κ": {"bar": "missed, with an error in a change of 37% (45% among films), against a bar of 15% and 90% for predicting no change", "least_change_taken_as_resolved": "57%"}, "Tauc gap": {"bar": "missed, with an error in a change of 23%, against a bar of 9% and 39% for predicting no change", "least_change_taken_as_resolved": "26%"}, "mean bond length": {"bar": "missed, with an error in a change of 2.7% among films, against a bar of 2% and 22% for predicting no change", "least_change_taken_as_resolved": "4%"}, "mean coordination number": {"bar": "missed, with an error in a change of 13% (15% among films), against a bar of 10% and 69% for predicting no change", "least_change_taken_as_resolved": "17%"}}}, "doubts": [], "atoms_in_the_cell": {"Al": 26, "La": 14, "O": 60}, "density_g_per_cm3": 4.769, "youngs_modulus_gpa": 108.504, "mean_coordination": 5.625, "mean_bond_length_angstrom": 2.169, "formation_energy_ev_per_atom": -3.462, "static_dielectric_constant": 18.006, "refractive_index": 1.866, "tauc_gap_ev": 5.793, "bulk_modulus_gpa": 100.133, "shear_modulus_gpa": 41.119, "electronic_dielectric_constant": 3.41, "hse06_gap_between_levels_at_gamma_ev": 5.294, "failures": [], "structure_from_the_learned_potential": {"cubic_cell_side_angstrom": 10.774, "positions_angstrom": {"Al": [[10.313, 8.833, 1.176], [0.942, 3.573, 1.513], [8.509, 10.553, 9.743], [3.674, 8.69, 3.374], [3.068, 4.061, 3.677], [7.498, 1.341, 3.787], [0.35, 0.842, 7.8], [5.699, 1.034, 9.787], [1.203, 9.977, 3.318], [9.564, 3.782, 3.876], [5.625, 6.405, 2.943], [5.894, 6.27, 0.029], [5.622, 0.972, 6.569], [3.709, 6.282, 5.634], [2.849, 2.666, 6.136], [8.625, 6.564, 2.587], [9.902, 2.33, 10.072], [5.509, 9.085, 5.235], [10.299, 6.04, 0.335], [3.227, 6.849, 8.591], [8.253, 5.159, 9.015], [1.747, 2.742, 9.165], [3.659, 2.626, 0.634], [0.552, 1.838, 5.132], [10.075, 1.013, 2.318], [5.285, 3.996, 5.106]], "La": [[0.517, 5.035, 7.38], [2.56, 10.123, 10.355], [7.297, 3.269, 1.076], [8.421, 2.527, 7.161], [6.917, 9.526, 1.676], [9.845, 8.016, 8.597], [4.839, 4.115, 8.438], [7.661, 6.204, 5.964], [2.334, 9.443, 6.456], [9.176, 9.69, 5.618], [4.221, 1.145, 3.343], [5.994, 8.574, 8.514], [2.704, 6.428, 1.116], [0.621, 6.88, 4.212]], "O": [[1.756, 6.054, 8.981], [2.835, 10.196, 4.02], [7.094, 0.354, 10.536], [8.007, 3.015, 3.698], [0.373, 7.647, 0.186], [3.114, 3.475, 10.024], [6.433, 7.934, 0.008], [5.725, 5.346, 1.539], [6.375, 1.213, 2.454], [5.458, 5.785, 4.603], [10.001, 1.014, 6.273], [9.268, 5.525, 3.881], [6.974, 8.472, 5.871], [0.106, 2.793, 8.308], [1.707, 1.216, 6.403], [3.597, 4.441, 5.59], [9.038, 9.322, 0.1], [4.915, 10.141, 6.532], [8.715, 0.168, 3.268], [9.694, 0.855, 9.076], [9.891, 5.735, 9.459], [8.088, 9.658, 8.269], [3.311, 0.989, 1.15], [7.027, 0.949, 5.464], [2.004, 6.744, 6.109], [2.522, 3.452, 7.659], [0.674, 5.289, 1.406], [4.769, 3.439, 3.513], [2.029, 8.387, 2.563], [10.518, 2.974, 2.62], [6.627, 4.995, 9.809], [5.325, 9.698, 3.586], [0.452, 0.803, 3.723], [4.286, 6.381, 10.006], [0.523, 9.112, 4.725], [0.703, 2.852, 10.73], [0.351, 9.781, 7.633], [6.416, 3.984, 6.429], [4.488, 2.073, 5.844], [4.67, 10.431, 9.7], [4.061, 7.999, 5.028], [7.136, 7.295, 3.052], [8.737, 5.683, 1.101], [5.332, 2.49, 10.755], [8.853, 4.697, 7.35], [2.133, 2.757, 4.482], [3.112, 8.581, 8.565], [10.423, 3.409, 5.35], [9.247, 1.628, 0.855], [4.43, 6.368, 7.338], [0.361, 10.304, 1.683], [2.674, 5.753, 3.501], [9.786, 7.34, 6.266], [7.696, 6.83, 8.297], [4.497, 7.588, 2.256], [1.774, 0.948, 9.038], [9.717, 7.936, 2.552], [2.699, 3.54, 1.91], [8.514, 3.371, 9.686], [6.048, 1.646, 8.146]]}}, "structure_relaxed_by_dft": {"cubic_cell_side_angstrom": 10.789, "positions_angstrom": {"Al": [[10.345, 8.844, 1.17], [0.95, 3.577, 1.516], [8.528, 10.576, 9.755], [3.669, 8.694, 3.377], [3.075, 4.067, 3.682], [7.509, 1.346, 3.792], [0.344, 0.855, 7.805], [5.717, 1.034, 9.806], [1.204, 9.993, 3.319], [9.579, 3.792, 3.875], [5.639, 6.42, 2.941], [5.912, 6.281, 0.027], [5.629, 0.966, 6.581], [3.699, 6.283, 5.636], [2.853, 2.674, 6.144], [8.644, 6.575, 2.579], [9.922, 2.337, 10.086], [5.506, 9.079, 5.239], [10.325, 6.048, 0.325], [3.225, 6.859, 8.61], [8.264, 5.166, 9.026], [1.755, 2.745, 9.181], [3.68, 2.636, 0.651], [0.554, 1.852, 5.132], [10.095, 1.015, 2.323], [5.299, 4.016, 5.11]], "La": [[0.52, 5.046, 7.406], [2.564, 10.157, 10.392], [7.316, 3.273, 1.062], [8.42, 2.527, 7.187], [6.936, 9.549, 1.674], [9.834, 8.031, 8.61], [4.829, 4.126, 8.452], [7.682, 6.211, 5.963], [2.33, 9.465, 6.476], [9.192, 9.721, 5.63], [4.23, 1.144, 3.372], [6.003, 8.585, 8.517], [2.713, 6.414, 1.116], [0.613, 6.889, 4.241]], "O": [[1.78, 6.017, 9.026], [2.836, 10.203, 4.025], [7.113, 0.351, 10.553], [8.024, 3.021, 3.683], [0.382, 7.655, 0.174], [3.131, 3.453, 10.039], [6.452, 7.949, 0.006], [5.736, 5.358, 1.538], [6.378, 1.197, 2.464], [5.46, 5.8, 4.603], [10.007, 1.036, 6.278], [9.281, 5.535, 3.877], [6.982, 8.476, 5.874], [0.109, 2.797, 8.328], [1.7, 1.225, 6.409], [3.614, 4.44, 5.61], [9.081, 9.342, 0.082], [4.921, 10.146, 6.535], [8.731, 0.172, 3.276], [9.701, 0.869, 9.077], [9.903, 5.749, 9.463], [8.095, 9.68, 8.279], [3.311, 1.005, 1.185], [7.035, 0.959, 5.473], [1.992, 6.738, 6.133], [2.526, 3.45, 7.673], [0.675, 5.295, 1.407], [4.774, 3.441, 3.524], [2.03, 8.404, 2.552], [10.54, 2.982, 2.627], [6.639, 5.008, 9.819], [5.324, 9.692, 3.589], [0.449, 0.801, 3.732], [4.301, 6.405, 10.02], [0.518, 9.125, 4.726], [0.71, 2.863, 10.743], [0.326, 9.806, 7.625], [6.423, 3.993, 6.441], [4.485, 2.059, 5.859], [4.682, 10.446, 9.729], [4.047, 8.003, 5.036], [7.153, 7.304, 3.045], [8.76, 5.685, 1.093], [5.344, 2.485, 10.773], [8.86, 4.698, 7.364], [2.131, 2.771, 4.489], [3.073, 8.59, 8.585], [10.443, 3.424, 5.351], [9.275, 1.632, 0.854], [4.422, 6.387, 7.346], [0.363, 10.321, 1.684], [2.675, 5.765, 3.542], [9.811, 7.332, 6.276], [7.703, 6.835, 8.302], [4.49, 7.587, 2.26], [1.769, 0.945, 9.043], [9.733, 7.951, 2.543], [2.712, 3.578, 1.905], [8.532, 3.381, 9.704], [6.062, 1.638, 8.16]]}}, "run_times": ["melt and quench on the learned potential PET-MAD-S 1.6 (with VASP's single points, to correct its pressure), 6 runs (100 atoms): 4,044 to 7,472 s each on 4 vCPUs (AMD EPYC, Intel Xeon).", "r²SCAN+rVV10 relaxation in VASP, 6 runs (100 atoms): 426 to 933 s each on 16 vCPUs (AMD EPYC).", "r²SCAN response to a field in VASP, 4 runs (100 atoms): 1,415 to 2,165 s each on 16 vCPUs (AMD EPYC, Intel Xeon).", "r²SCAN+rVV10 force constants in VASP, 4 runs (100 atoms): 587 to 1,072 s each on 16 vCPUs (AMD EPYC, Intel Xeon).", "r²SCAN+rVV10 elastic constants in VASP, 6 runs (100 atoms): 1,031 to 2,334 s each on 16 vCPUs (AMD EPYC, Intel Xeon).", "HSE06 levels in VASP, 4 runs (100 atoms): 151 to 404 s each on 16 vCPUs (AMD EPYC, Intel Xeon).", "r²SCAN optical spectrum in VASP, 4 runs (100 atoms): 725 to 1,015 s each on 16 vCPUs (AMD EPYC).", "a step, with no result: 4,207 s on 16 vCPUs (AMD EPYC)."]}